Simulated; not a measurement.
{"formula": "Ti5NbIn6", "space_group": "Immm", "property": "plasma frequency and Fermi velocity", "method": {"name": "r²SCAN", "program": "The DFT code and BoltzTraP2 26.3.1", "known_error": "In our tests on 28 metals, its plasma frequencies missed the measured ones by 13% in the median and were mostly too high, most of all in the magnets Fe and FeSn, at 1.7 and 2.6 times the measured."}, "notes": ["BoltzTraP2 interpolated the bands from 1408 irreducible k-points. The sums over the Fermi surface are at 300 K, without spin–orbit coupling. The plasma frequency is Drude's, unscreened. All electrons are taken to have one mean free path λ, which isn't calculated. Correlations that make electrons heavier are left out.", "These are the figures of the magnetic order that is given, and can change much with that order.", "The remaining notes are on the crystal's structure and ground state.", "r²SCAN can give a metal moments that are too large, or that the real one lacks, and can choose the wrong order."], "structure": {"cell": {"a": 4.2, "b": 8.698, "c": 12.598}, "sites": [["Ti", "2a", 0, 0, 0], ["Ti", "4i", 0, 0, 0.3354], ["Ti", "4j", 0.5, 0, 0.1676], ["Nb", "2d", 0.5, 0, 0.5], ["In", "4h", 0, 0.2522, 0.5], ["In", "8l", 0, 0.2486, 0.167]], "relaxed_in": "r²SCAN", "starting_structure": "a calculated one from the Alexandria database"}, "values": {"plasma_frequency_eV": 2.62, "rms_fermi_velocity_1e5_m_per_s": 3.13, "resistivity_times_mean_free_path_1e-16_ohm_m2": 24.7, "lowest_plasma_frequency_eV": 1.61, "highest_plasma_frequency_eV": 3.32, "resistivity_times_mean_free_path_along_best_axis_1e-16_ohm_m2": 15.7, "resistivity_times_mean_free_path_along_worst_axis_1e-16_ohm_m2": 61.3}, "ground_state": {"method": "r²SCAN", "program": "dft", "energy_above_hull_meV_per_atom": 7, "magnetic_order": "antiferromagnetic"}, "notes_on_the_results": {"notes": ["The plasma frequency is 3.32 eV along a, 2.65 along c and 1.61 along b, with a root mean square of 2.62. On their own k-mesh, these sums have 0.51 states per eV and atom at the Fermi level.", "The resistivity times λ is 15.7 × 10⁻¹⁶ Ω m² along a, 24.0 along c and 61.3 along b, with a harmonic mean of 24.7."]}, "run_times": {"this_property": ["r²SCAN single point with band energies, 12 runs (24 atoms, 200 k-points, spin-polarised): from 52 s (bands at 40 k-points) to 4.3 min (bands at 320 k-points) on 16 vCPUs (AMD EPYC), summing to 32 min.", "BoltzTraP2, band interpolation and Boltzmann transport, 5 runs (24 atoms): from 6 s (26 bands, 40 irreducible k-points) to 23 s (28 bands, 1,408 irreducible k-points) on 4 vCPUs (AMD EPYC), summing to 53 s.", "Together these used 8.6 vCPU-hours."]}}